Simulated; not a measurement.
{"formula": "Sr4In3", "space_group": "R-3", "property": "Bader charges", "method": {"name": "r²SCAN, with Bader's analysis of the density", "program": "our DFT code", "known_error": "In our tests on over 100 crystals, our DFT code's and VASP's mean charges of an element differed by 0.01 e in the median, and by about 0.3 e at most, in perchlorates, where our DFT code's match a calculation with all the electrons."}, "notes": ["Sites are numbered by element in the order of the structure's list, and are given only where an element's atoms differ by 0.05 e or more.", "A Bader charge is not an oxidation state: in a salt it's usually smaller, and in an alloy it also counts how the atoms share the space.", "Our own script averages the atoms' charges, and gives any maximum of the density on a bond between two like atoms of a non-metal or metalloid to those atoms.", "Electrons between the atoms, as in an electride, count as an atom's unless the density has a maximum there."], "structure": {"cell": {"a": 15.541, "c": 7.072}, "sites": [["Sr", "3a", 0, 0, 0], ["Sr", "3b", 0, 0, 0.5], ["Sr", "18f", 0.053, 0.2558, 0.1651], ["In", "18f", 0.046, 0.2188, 0.6707]], "relaxed_in": "r²SCAN", "starting_structure": "a calculated one from the Alexandria database"}, "values": {"mean_charges_e": {"Sr": 1.23, "In": -1.63}, "charges_of_unlike_sites_e": {"Sr1": 1.09, "Sr2": 1.17, "Sr3": 1.26}, "mean_basin_volumes_Å3": {"Sr": 23.3, "In": 51.1}}, "ground_state": {"method": "r²SCAN", "program": "our DFT code", "energy_above_hull_meV_per_atom": 46, "magnetic_order": "none"}, "run_times": {"this_property": ["Our DFT code, r²SCAN single point with Bader charges (14 atoms, 200 k-points): 13 s on 16 vCPUs (AMD EPYC)."]}}